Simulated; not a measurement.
{"formula": "MoS2", "space_group": "P6_3/mmc", "property": "point defect", "of": {"defect": "As on S's site"}, "method": {"name": "r²SCAN+rVV10 supercell at one k-point, searched from several starting structures in PBEsol, corrected for its size, and set against HSE06's band edges, with the energies of the states that are stable or nearly so from a larger supercell of 114 atoms", "program": "VASP 6.6.1, with our DFT code for the band edges and the permittivity, and pydefect 0.10.1 for the correction", "known_error": "Twenty-four acceptors' levels were 0.26 eV from measured ones on average, and mostly too deep; formation energies were 0.5 eV off for Schottky and Frenkel pairs, nearly all in halides, and a like calculation of neutral oxygen vacancies was 0.8 eV off; those tests had no larger supercell, with which 21 acceptors' error fell from 0.22 to 0.16 eV."}, "notes": ["Charges from +1 to −1 were calculated, in a supercell of 54 atoms whose images lie 9.5 Å apart. There, at one mean-value k-point, away from Γ, VASP relaxed nine defect structures with PBEsol, and then, with r²SCAN+rVV10, the best at each charge that the defect held. A relaxation stops, often at its first step in the second functional, once it is predicted to gain under 4 meV more in the first or 8 meV in the second, and that gain is counted. One that runs out of steps may have up to 50 meV left. The size correction (after Kumagai and Oba) uses a static permittivity of 5.8 to 14.8 by axis.", "Only the nearest neighbours are listed, so longer bonds may be left out."], "caution": "Some of these results are doubtful; see the notes after them.", "structure": {"cell": {"a": 3.173, "c": 12.435}, "sites": [["Mo", "2c", "1/3", "2/3", 0.25], ["S", "4f", "1/3", "2/3", 0.6249]], "relaxed_in": "r²SCAN+rVV10", "starting_structure": "a measured one from the Crystallography Open Database"}, "values": {"host_band_gap_eV": 1.47, "stable_charges": [0, -1], "transition_levels": [{"charges": "0/-1", "above_valence_band_eV": 0.09, "below_conduction_band_eV": 1.39, "kind": "shallow acceptor"}], "formation_energy_with_fermi_level_at_valence_band_top_eV": {"0": 0.97, "-1": 1.06}, "formation_energy_with_fermi_level_in_mid_gap_eV": 0.32, "growth_for_these_energies": {"favours_the_defect": "most", "chemical_potentials_from_elements_at_0_K_eV": {"As": -0.19, "S": -1.23}, "in_equilibrium_with": ["solid MoAs₂ from the Materials Project"]}}, "ground_state": {"method": "r²SCAN+rVV10", "program": "our DFT code", "energy_above_hull_meV_per_atom": 0, "magnetic_order": "none"}, "notes_on_the_results": {"notes": ["Aligned by the mean electrostatic potential, HSE06's valence-band top lies 0.28 eV below r²SCAN+rVV10's, and its conduction-band bottom 0.18 eV above r²SCAN+rVV10's, whose gap is 1.02 eV with the supercell's settings. Unless it is said below, a deep level stays put while those edges move, so its depth changes by that edge's shift.", "With r²SCAN+rVV10, VASP also relaxed the states that are stable or nearly so in a larger supercell, of 114 atoms whose images lie 13.8 Å apart, and corrected them likewise. That changed their energies by +0.03 eV at +1, 0.00 eV at 0 and −0.04 eV at −1. The results include those changes, while the structures and any other state's energy are the first cell's. Counting from the valence-band top, the first cell alone gave (0/−1) shallow, about 0.086 eV from the valence-band top by a hydrogen-like model.", "The level (0/−1) is shallow: no deeper state of its hole was found by a search that began in PBEsol, and a hydrogen-like model with a calculated band mass of 0.74 free-electron masses binds it by roughly 0.086 eV.", "At a charge of −1, it has 3 Mo at 2.55 Å, where S had 3 Mo at 2.40 Å.", "With the Fermi level at the valence-band top, the formation energy is 1.33 eV at a charge of +1. By these runs that charge is never stable, and in a larger cell the defect may not keep it.", "With the Fermi level less than 0.42 eV below the conduction-band bottom its energy is below zero, so it would form until it had pushed the Fermi level back.", "The functionals r²SCAN+rVV10, HSE06 and DD-RSH-CAM agree that this defect can turn negative (an acceptor level), and that it is stable at a charge of 0 and −1. A level counts here however deep it is, and needn't dope the crystal. No level has a value in two of them. These results aren't independent: each hybrid starts from r²SCAN+rVV10's structures and spins and tries no other charge, and r²SCAN+rVV10 takes HSE06's band edges.", "The remaining notes are on the crystal's structure and ground state.", "At its size, the gap in r²SCAN+rVV10 is typically 20 to 40% too narrow, by our tests, and can be under half the real one."]}, "run_times": {"this_property": ["Our DFT code, r²SCAN single point, 2 runs (6 atoms): 4 s (98 k-points) and 9 s (432 k-points) on 4 vCPUs (Intel Xeon).", "Our DFT code, r²SCAN single point with band energies, 4 runs (6 atoms): from 7 s (98 k-points, bands at 8 k-points) to 11 s (98 k-points, bands at 79 k-points) on 4 vCPUs (Intel Xeon), summing to 34 s.", "Our DFT code, HSE06 single point with band energies (6 atoms, 243 k-points, bands at 4 k-points): 47 s on 16 vCPUs (Intel Xeon).", "Our DFT code, r²SCAN DFPT Γ-point phonons, permittivity and Born charges with their ground state (6 atoms, 243 k-points, further k-points of its own for the field's response): 12 s on 16 vCPUs (Intel Xeon).", "pydefect, finite-size charge corrections, 11 runs: 2 to 3 s each on 4 vCPUs (AMD EPYC), summing to 23 s.", "Its runs, timed or not, include those on the perfect crystal, and any on an element, but not those behind its hull of competing phases."]}}